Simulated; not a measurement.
{"material": "amorphous Ga₀.₇P₀.₃O₁.₈ on Si", "family": "amorphous insulators on silicon, germanium and other cubic channels", "design": {"channel": "Si", "host": "Ga", "guest": "P", "share": 0.3, "nitrogen": 0}, "what": "one periodic stack of amorphous Ga₀.₇P₀.₃O₁.₈ and Si(001), with two interfaces", "formula": "Ga32O99P14Si88", "method": "A stack is periodic, with two abrupt interfaces on Si(001), and has no native oxide, interlayer, hydrogen or fixed charge. The insulator has just enough extra anions to take the electrons of the faces' cut bonds. The insulator was melted and quenched between the faces by the learned potential PET-MAD, with every mass set to 25 u, under restraints that keep the channel whole, its back bonds free of anions, the anions apart and the film unpolarised. Then r²SCAN relaxed it for up to about eight steps at one k-point, with the channel's inner planes held, and lined up the two sides by the potentials at their atoms. The insulator's edges are medians over 6 cells of the glass alone, which PET-MAD quenched and r²SCAN relaxed. They are from PBE0 with 1/ε∞ of exact exchange, in one snapshot of PET-MAD's zero-point and 300 K vibrations. The channel's edges are HSE06's at r²SCAN's lattice, with the valence edge raised as spin–orbit coupling raises r²SCAN's. The code is our DFT code, but for the channel's lattice and spin–orbit shift and the glass's ε∞, which are VASP's.", "check_against_measurements": {"summary": "This method failed its check, against internal photoemission from one group on 12 channels and photoemission from seven groups on silicon. Between channels, a change in the insulator's conduction edge over the channel's valence edge was 0.68 eV off (root mean square), where 0.5 was allowed and predicting no change gives 0.70. A change of insulator was 0.69 eV off for electrons, against 0.64, and 0.87 for holes, against 0.92. Without silica, both were about twice as far off as predicting no change. Against internal photoemission, the conduction edges of insulators other than silica lay 0.5 eV too low on silicon, on average, and 0.5 eV too high on germanium. Barriers for holes were 0.7 eV too high on average, and Al₂O₃'s and HfO₂'s on silicon 0.9 to 2.3 eV too high. Nine of the alloy channels weren't compared, SiGe among them. The channel's gap, which the barrier for electrons subtracts, is unchecked, as are the density, the permittivity and the bonds.", "properties": {}}, "caveats": ["The potential feels no long-range field, and it sets where the ions near the interface end up, and so the interface's dipole. Melting eight pairs again in r²SCAN moved their mean barriers by up to 0.7 eV, and the standard errors leave that out.", "A stack has a gap if r²SCAN gives it over 0.3 eV at its one k-point. The others are averaged in, and the mean is unsound if they are the majority.", "By our own rule, a cell is partly crystallised if its cations' strongest Bragg peak is over half a perfect crystal's. Glassy ones have 0.15 to 0.4 of it, and some lie between.", "The hybrid's gaps of these glasses can miss those of real films by about 2 eV either way. Silica's is 9.9 eV against a measured 8.9 (Afanas'ev and Stesmans, 2000)."], "this_stack": {"electron_barrier_ev": 0.701, "hole_barrier_ev": 4.84, "r2scan_gap_at_one_k_point_ev": 0.443}, "mean_of_all_stacks": {"electron_barrier_ev": null, "hole_barrier_ev": null, "percent_with_a_gap": 30.0}, "partly_crystallised": false, "strongest_bragg_peak_of_the_cations": 0.232, "mean_atom_of_the_channel_faces": {"bonds_to_insulator_anions": 2.0, "bonds_to_insulator_cations": 0.0, "bonds_along_the_face": 0.0, "share_with_under_four_bonds": 0.0}, "largest_force_left_ev_angstrom": 0.105, "quench_ps": 14.7, "structure_from_learned_potential": {"lattice_angstrom": [[10.88, 0.0, 0.0], [0.0, 10.88, 0.0], [0.0, 0.0, 33.019]], "sites_fractional": [["Si", 0.9824, 0.9725, 0.4092], ["Si", 0.2522, 0.2807, 0.418], ["Si", 0.0302, 0.5337, 0.4199], ["Si", 0.2453, 0.725, 0.4056], ["Si", 0.5335, 0.0281, 0.4158], ["Si", 0.7349, 0.2465, 0.413], ["Si", 0.461, 0.4788, 0.4066], ["Si", 0.7783, 0.7632, 0.4152], ["Si", 0.1192, 0.3824, 0.3734], ["Si", 0.3695, 0.1284, 0.3782], ["Si", 0.1309, 0.8738, 0.3697], ["Si", 0.3689, 0.6157, 0.3622], ["Si", 0.6229, 0.3801, 0.3713], ["Si", 0.8779, 0.1303, 0.3732], ["Si", 0.6265, 0.8709, 0.3755], ["Si", 0.8825, 0.6245, 0.3734], ["Si", 0.0012, 0.2522, 0.3311], ["Si", 0.2548, 0.0053, 0.3314], ["Si", 0.0015, 0.7485, 0.3296], ["Si", 0.2398, 0.4914, 0.3266], ["Si", 0.4965, 0.2485, 0.3317], ["Si", 0.7499, 0.9996, 0.3317], ["Si", 0.5031, 0.7525, 0.3301], ["Si", 0.7523, 0.5036, 0.3312], ["Si", 0.125, 0.125, 0.2883], ["Si", 0.375, 0.375, 0.2883], ["Si", 0.125, 0.625, 0.2883], ["Si", 0.375, 0.875, 0.2883], ["Si", 0.625, 0.125, 0.2883], ["Si", 0.875, 0.375, 0.2883], ["Si", 0.625, 0.625, 0.2883], ["Si", 0.875, 0.875, 0.2883], ["Si", 0.0, 0.0, 0.2471], ["Si", 0.25, 0.25, 0.2471], ["Si", 0.0, 0.5, 0.2471], ["Si", 0.25, 0.75, 0.2471], ["Si", 0.5, 0.0, 0.2471], ["Si", 0.75, 0.25, 0.2471], ["Si", 0.5, 0.5, 0.2471], ["Si", 0.75, 0.75, 0.2471], ["Si", 0.125, 0.375, 0.2059], ["Si", 0.375, 0.125, 0.2059], ["Si", 0.125, 0.875, 0.2059], ["Si", 0.375, 0.625, 0.2059], ["Si", 0.625, 0.375, 0.2059], ["Si", 0.875, 0.125, 0.2059], ["Si", 0.625, 0.875, 0.2059], ["Si", 0.875, 0.625, 0.2059], ["Si", 0.0, 0.25, 0.1647], ["Si", 0.25, 0.0, 0.1647], ["Si", 0.0, 0.75, 0.1647], ["Si", 0.25, 0.5, 0.1647], ["Si", 0.5, 0.25, 0.1647], ["Si", 0.75, 0.0, 0.1647], ["Si", 0.5, 0.75, 0.1647], ["Si", 0.75, 0.5, 0.1647], ["Si", 0.125, 0.125, 0.1236], ["Si", 0.375, 0.375, 0.1236], ["Si", 0.125, 0.625, 0.1236], ["Si", 0.375, 0.875, 0.1236], ["Si", 0.625, 0.125, 0.1236], ["Si", 0.875, 0.375, 0.1236], ["Si", 0.625, 0.625, 0.1236], ["Si", 0.875, 0.875, 0.1236], ["Si", 0.9971, 0.0075, 0.082], ["Si", 0.2493, 0.2503, 0.0811], ["Si", 0.0048, 0.4991, 0.0828], ["Si", 0.2509, 0.7487, 0.0819], ["Si", 0.5043, 0.0001, 0.0819], ["Si", 0.7536, 0.2444, 0.0809], ["Si", 0.4977, 0.5059, 0.082], ["Si", 0.7468, 0.7509, 0.0828], ["Si", 0.1287, 0.3795, 0.0389], ["Si", 0.3823, 0.1278, 0.041], ["Si", 0.1283, 0.8842, 0.0444], ["Si", 0.3759, 0.6302, 0.0377], ["Si", 0.6295, 0.3806, 0.0441], ["Si", 0.8797, 0.1249, 0.0349], ["Si", 0.63, 0.8775, 0.0393], ["Si", 0.8808, 0.6303, 0.0448], ["Si", 0.9833, 0.284, 0.9959], ["Si", 0.2696, 0.9872, 0.0026], ["Si", 0.9944, 0.7687, 0.0055], ["Si", 0.2758, 0.4802, 0.9966], ["Si", 0.4907, 0.2766, 0.0032], ["Si", 0.7808, 0.9665, 0.9951], ["Si", 0.4777, 0.7838, 0.9983], ["Si", 0.7741, 0.4884, 0.0054], ["Ga", 0.6848, 0.9289, 0.9041], ["O", 0.9278, 0.9155, 0.5104], ["O", 0.3378, 0.1996, 0.8278], ["O", 0.7607, 0.7645, 0.9059], ["O", 0.5488, 0.9828, 0.5402], ["P", 0.1821, 0.0089, 0.9175], ["O", 0.753, 0.3788, 0.7497], ["O", 0.4675, 0.4669, 0.5514], ["O", 0.0384, 0.6304, 0.8948], ["O", 0.2166, 0.87, 0.6275], ["O", 0.0902, 0.2598, 0.8161], ["Ga", 0.4239, 0.0596, 0.8622], ["Ga", 0.4397, 0.6388, 0.5528], ["O", 0.7167, 0.2583, 0.8141], ["O", 0.5553, 0.0222, 0.6971], ["O", 0.0534, 0.001, 0.4533], ["O", 0.5751, 0.8336, 0.7613], ["O", 0.8702, 0.3809, 0.9933], ["Ga", 0.1598, 0.4267, 0.727], ["O", 0.2484, 0.0467, 0.578], ["Ga", 0.0319, 0.5141, 0.8506], ["O", 0.9491, 0.1795, 0.7601], ["O", 0.5372, 0.1575, 0.8882], ["O", 0.3364, 0.7679, 0.57], ["O", 0.1741, 0.3923, 0.8769], ["O", 0.5282, 0.9978, 0.4649], ["O", 0.1535, 0.5253, 0.8115], ["Ga", 0.4554, 0.7521, 0.8898], ["O", 0.0583, 0.1, 0.5206], ["O", 0.3658, 0.3789, 0.427], ["Ga", 0.5578, 0.8683, 0.6752], ["P", 0.5277, 0.362, 0.5751], ["O", 0.0508, 0.323, 0.6183], ["O", 0.4045, 0.7876, 0.6823], ["P", 0.4021, 0.4831, 0.6366], ["O", 0.889, 0.8625, 0.9865], ["O", 0.6379, 0.1691, 0.5053], ["O", 0.5489, 0.5952, 0.8935], ["O", 0.3592, 0.0791, 0.7344], ["O", 0.2435, 0.5165, 0.9498], ["O", 0.7432, 0.6663, 0.7622], ["Ga", 0.3693, 0.7884, 0.6256], ["O", 0.3075, 0.003, 0.8973], ["O", 0.7899, 0.8943, 0.5721], ["O", 0.3809, 0.4662, 0.8438], ["P", 0.4391, 0.6831, 0.4684], ["Ga", 0.9424, 0.4986, 0.5185], ["O", 0.0328, 0.2682, 0.9507], ["Ga", 0.9088, 0.324, 0.7331], ["O", 0.3661, 0.0792, 0.6587], ["O", 0.0794, 0.6929, 0.9747], ["O", 0.6705, 0.7627, 0.6975], ["O", 0.1378, 0.059, 0.7814], ["Ga", 0.9068, 0.7265, 0.8794], ["O", 0.8936, 0.6243, 0.8341], ["Ga", 0.161, 0.7034, 0.9269], ["O", 0.6708, 0.4708, 0.8202], ["O", 0.9971, 0.493, 0.4649], ["Ga", 0.7066, 0.6584, 0.508], ["O", 0.4852, 0.2371, 0.6975], ["O", 0.4853, 0.7146, 0.8331], ["Ga", 0.3039, 0.0931, 0.7863], ["O", 0.4244, 0.6152, 0.6219], ["Ga", 0.0638, 0.2745, 0.8973], ["O", 0.8288, 0.8878, 0.8009], ["P", 0.4394, 0.1034, 0.6971], ["O", 0.0176, 0.8396, 0.5758], ["O", 0.5289, 0.6196, 0.7392], ["Ga", 0.8836, 0.7244, 0.7871], ["O", 0.9336, 0.2716, 0.6806], ["O", 0.4984, 0.5739, 0.4438], ["O", 0.3822, 0.3741, 0.9934], ["O", 0.0628, 0.5297, 0.5557], ["O", 0.5325, 0.7474, 0.9533], ["Ga", 0.3156, 0.1777, 0.5506], ["O", 0.164, 0.3148, 0.6854], ["P", 0.9007, 0.8343, 0.5509], ["Ga", 0.2569, 0.3609, 0.8196], ["O", 0.7753, 0.3055, 0.4549], ["O", 0.7682, 0.499, 0.5145], ["O", 0.9275, 0.3208, 0.5218], ["Ga", 0.4384, 0.8224, 0.7943], ["O", 0.5261, 0.9079, 0.8859], ["O", 0.9302, 0.3739, 0.8703], ["Ga", 0.1621, 0.6551, 0.7734], ["O", 0.0077, 0.4477, 0.7458], ["O", 0.6334, 0.1375, 0.4165], ["P", 0.055, 0.9782, 0.4992], ["O", 0.3982, 0.9745, 0.8137], ["Ga", 0.2215, 0.0387, 0.6337], ["O", 0.1985, 0.299, 0.5429], ["Ga", 0.0765, 0.2623, 0.5031], ["P", 0.059, 0.259, 0.6592], ["P", 0.8739, 0.9608, 0.8372], ["O", 0.7191, 0.0008, 0.9521], ["O", 0.1611, 0.8949, 0.5112], ["O", 0.4063, 0.4804, 0.684], ["O", 0.2056, 0.055, 0.9624], ["P", 0.0368, 0.149, 0.7943], ["O", 0.5455, 0.7563, 0.4835], ["O", 0.5563, 0.2333, 0.9595], ["Ga", 0.5245, 0.5505, 0.8391], ["O", 0.3117, 0.7485, 0.7675], ["Ga", 0.1437, 0.4115, 0.5819], ["O", 0.5356, 0.3565, 0.7726], ["O", 0.9584, 0.8802, 0.8631], ["O", 0.7681, 0.0114, 0.863], ["O", 0.4284, 0.353, 0.9122], ["Ga", 0.3166, 0.484, 0.8985], ["O", 0.5341, 0.864, 0.62], ["O", 0.3616, 0.6275, 0.5022], ["O", 0.6622, 0.342, 0.9023], ["O", 0.7593, 0.6947, 0.4571], ["O", 0.288, 0.3597, 0.7593], ["O", 0.6593, 0.3372, 0.564], ["O", 0.1713, 0.2486, 0.4576], ["Ga", 0.4295, 0.3628, 0.728], ["O", 0.7248, 0.543, 0.9634], ["O", 0.5198, 0.4088, 0.6225], ["O", 0.3676, 0.8824, 0.9865], ["O", 0.1006, 0.1034, 0.8958], ["P", 0.5352, 0.0753, 0.5053], ["O", 0.863, 0.7086, 0.5349], ["O", 0.0896, 0.121, 0.6539], ["O", 0.1398, 0.6378, 0.4254], ["O", 0.9504, 0.0799, 0.8265], ["Ga", 0.1948, 0.8731, 0.5678], ["Ga", 0.6576, 0.6507, 0.9315], ["O", 0.3056, 0.6743, 0.8982], ["O", 0.6045, 0.6985, 0.5548], ["Ga", 0.7489, 0.3202, 0.5103], ["Ga", 0.6199, 0.8626, 0.5711], ["O", 0.4472, 0.2477, 0.5774], ["P", 0.669, 0.3628, 0.786], ["O", 0.3505, 0.7618, 0.4412], ["O", 0.4047, 0.1316, 0.5063], ["Ga", 0.369, 0.6681, 0.7197], ["O", 0.8751, 0.8777, 0.4225], ["O", 0.1306, 0.8794, 0.9207], ["O", 0.0328, 0.7522, 0.7686], ["P", 0.6319, 0.7197, 0.7404], ["Ga", 0.7674, 0.3483, 0.8595], ["O", 0.2191, 0.5861, 0.7234], ["P", 0.5417, 0.274, 0.9141], ["O", 0.284, 0.434, 0.6184]]}, "structure_after_r2scan": {"lattice_angstrom": [[10.88, 0.0, 0.0], [0.0, 10.88, 0.0], [0.0, 0.0, 33.019]], "sites_fractional": [["Si", 0.9776, 0.9689, 0.4078], ["Si", 0.2512, 0.2761, 0.4158], ["Si", 0.0309, 0.5282, 0.4178], ["Si", 0.2425, 0.7207, 0.4042], ["Si", 0.5278, 0.0247, 0.4136], ["Si", 0.7297, 0.2415, 0.4117], ["Si", 0.4582, 0.4745, 0.4051], ["Si", 0.7756, 0.76, 0.4126], ["Si", 0.1189, 0.3794, 0.3726], ["Si", 0.3668, 0.1255, 0.3772], ["Si", 0.1295, 0.8722, 0.3697], ["Si", 0.3672, 0.6131, 0.3612], ["Si", 0.6216, 0.3783, 0.3708], ["Si", 0.8763, 0.1288, 0.3727], ["Si", 0.623, 0.8682, 0.3748], ["Si", 0.883, 0.6217, 0.373], ["Si", 0.9996, 0.2506, 0.3304], ["Si", 0.2529, 0.003, 0.3307], ["Si", 0.001, 0.7468, 0.3292], ["Si", 0.2379, 0.4894, 0.3258], ["Si", 0.4949, 0.2472, 0.3312], ["Si", 0.7482, 0.998, 0.3313], ["Si", 0.5013, 0.7507, 0.3294], ["Si", 0.7518, 0.502, 0.3307], ["Si", 0.125, 0.125, 0.2883], ["Si", 0.375, 0.375, 0.2883], ["Si", 0.125, 0.625, 0.2883], ["Si", 0.375, 0.875, 0.2883], ["Si", 0.625, 0.125, 0.2883], ["Si", 0.875, 0.375, 0.2883], ["Si", 0.625, 0.625, 0.2883], ["Si", 0.875, 0.875, 0.2883], ["Si", 0.0, 0.0, 0.2471], ["Si", 0.25, 0.25, 0.2471], ["Si", 0.0, 0.5, 0.2471], ["Si", 0.25, 0.75, 0.2471], ["Si", 0.5, 0.0, 0.2471], ["Si", 0.75, 0.25, 0.2471], ["Si", 0.5, 0.5, 0.2471], ["Si", 0.75, 0.75, 0.2471], ["Si", 0.125, 0.375, 0.2059], ["Si", 0.375, 0.125, 0.2059], ["Si", 0.125, 0.875, 0.2059], ["Si", 0.375, 0.625, 0.2059], ["Si", 0.625, 0.375, 0.2059], ["Si", 0.875, 0.125, 0.2059], ["Si", 0.625, 0.875, 0.2059], ["Si", 0.875, 0.625, 0.2059], ["Si", 0.0, 0.25, 0.1647], ["Si", 0.25, 0.0, 0.1647], ["Si", 0.0, 0.75, 0.1647], ["Si", 0.25, 0.5, 0.1647], ["Si", 0.5, 0.25, 0.1647], ["Si", 0.75, 0.0, 0.1647], ["Si", 0.5, 0.75, 0.1647], ["Si", 0.75, 0.5, 0.1647], ["Si", 0.125, 0.125, 0.1236], ["Si", 0.375, 0.375, 0.1236], ["Si", 0.125, 0.625, 0.1236], ["Si", 0.375, 0.875, 0.1236], ["Si", 0.625, 0.125, 0.1236], ["Si", 0.875, 0.375, 0.1236], ["Si", 0.625, 0.625, 0.1236], ["Si", 0.875, 0.875, 0.1236], ["Si", 0.9977, 0.0064, 0.0822], ["Si", 0.2492, 0.2503, 0.0815], ["Si", 0.004, 0.4992, 0.083], ["Si", 0.2507, 0.7486, 0.0821], ["Si", 0.5032, 0.0001, 0.0819], ["Si", 0.753, 0.2446, 0.0809], ["Si", 0.4983, 0.5043, 0.0817], ["Si", 0.7463, 0.7501, 0.083], ["Si", 0.1278, 0.3785, 0.0393], ["Si", 0.3793, 0.1263, 0.0407], ["Si", 0.1266, 0.8815, 0.0441], ["Si", 0.374, 0.6282, 0.0376], ["Si", 0.6283, 0.3782, 0.0429], ["Si", 0.8793, 0.1243, 0.0354], ["Si", 0.6282, 0.8762, 0.0394], ["Si", 0.8778, 0.6278, 0.0448], ["Si", 0.9841, 0.2811, 0.9971], ["Si", 0.2682, 0.9835, 0.0027], ["Si", 0.9896, 0.7673, 0.006], ["Si", 0.2727, 0.4785, 0.997], ["Si", 0.4854, 0.2754, 0.0029], ["Si", 0.7796, 0.9667, 0.9968], ["Si", 0.4755, 0.7817, 0.9989], ["Si", 0.7754, 0.4843, 0.0048], ["Ga", 0.6906, 0.9238, 0.9071], ["O", 0.9164, 0.9217, 0.5104], ["O", 0.3259, 0.2198, 0.8235], ["O", 0.7609, 0.7619, 0.907], ["O", 0.5336, 0.9754, 0.538], ["P", 0.1763, 0.0036, 0.9176], ["O", 0.7499, 0.3813, 0.7511], ["O", 0.4501, 0.4645, 0.5498], ["O", 0.0386, 0.6296, 0.8935], ["O", 0.2034, 0.8669, 0.6263], ["O", 0.0734, 0.2613, 0.8149], ["Ga", 0.4353, 0.0305, 0.8676], ["Ga", 0.4286, 0.6368, 0.5513], ["O", 0.71, 0.2591, 0.8142], ["O", 0.5409, 0.0191, 0.6944], ["O", 0.0458, 0.9977, 0.4524], ["O", 0.5543, 0.8331, 0.7614], ["O", 0.872, 0.3785, 0.9917], ["Ga", 0.1518, 0.4296, 0.7231], ["O", 0.2335, 0.0453, 0.5774], ["Ga", 0.0249, 0.5082, 0.8521], ["O", 0.9452, 0.1751, 0.7573], ["O", 0.5291, 0.1562, 0.8862], ["O", 0.3197, 0.7611, 0.5692], ["O", 0.1633, 0.3924, 0.8768], ["O", 0.5151, 0.9929, 0.4628], ["O", 0.1405, 0.5213, 0.8106], ["Ga", 0.4541, 0.7443, 0.8936], ["O", 0.0523, 0.1041, 0.5181], ["O", 0.3643, 0.3744, 0.4258], ["Ga", 0.5437, 0.8651, 0.6733], ["P", 0.5107, 0.359, 0.5731], ["O", 0.0363, 0.323, 0.6168], ["O", 0.39, 0.7858, 0.6813], ["P", 0.3872, 0.4794, 0.6351], ["O", 0.8845, 0.8606, 0.9864], ["O", 0.6191, 0.1654, 0.504], ["O", 0.5516, 0.5937, 0.8932], ["O", 0.3566, 0.0731, 0.7375], ["O", 0.2355, 0.5151, 0.95], ["O", 0.7244, 0.6679, 0.7632], ["Ga", 0.3546, 0.7829, 0.6245], ["O", 0.3005, 0.9939, 0.8966], ["O", 0.776, 0.8935, 0.571], ["O", 0.3686, 0.4746, 0.8435], ["P", 0.4378, 0.6805, 0.4662], ["Ga", 0.9293, 0.4939, 0.5149], ["O", 0.0375, 0.2626, 0.9521], ["Ga", 0.9017, 0.3224, 0.7325], ["O", 0.3429, 0.0742, 0.6615], ["O", 0.0683, 0.6887, 0.974], ["O", 0.6542, 0.7631, 0.6982], ["O", 0.1317, 0.0586, 0.7828], ["Ga", 0.9062, 0.7248, 0.8801], ["O", 0.8842, 0.6201, 0.8353], ["Ga", 0.1579, 0.6977, 0.9285], ["O", 0.6581, 0.4706, 0.8197], ["O", 0.9977, 0.4783, 0.4627], ["Ga", 0.6961, 0.6575, 0.5043], ["O", 0.4691, 0.2329, 0.6967], ["O", 0.476, 0.7168, 0.835], ["Ga", 0.2974, 0.0977, 0.789], ["O", 0.4122, 0.6115, 0.6211], ["Ga", 0.0605, 0.2707, 0.8987], ["O", 0.8151, 0.8837, 0.8015], ["P", 0.4247, 0.099, 0.6979], ["O", 0.0032, 0.8359, 0.5748], ["O", 0.5123, 0.6192, 0.7386], ["Ga", 0.8675, 0.7192, 0.7884], ["O", 0.9203, 0.272, 0.6793], ["O", 0.4946, 0.5681, 0.4431], ["O", 0.3801, 0.3743, 0.9906], ["O", 0.0459, 0.5269, 0.5532], ["O", 0.5297, 0.7426, 0.9532], ["Ga", 0.2978, 0.1743, 0.5479], ["O", 0.1511, 0.3116, 0.6834], ["P", 0.8871, 0.8354, 0.5494], ["Ga", 0.2481, 0.3697, 0.8171], ["O", 0.7644, 0.3005, 0.4543], ["O", 0.7561, 0.4972, 0.5117], ["O", 0.915, 0.317, 0.5196], ["Ga", 0.4219, 0.8216, 0.7965], ["O", 0.5303, 0.8998, 0.8886], ["O", 0.9221, 0.37, 0.872], ["Ga", 0.1461, 0.6515, 0.7727], ["O", 0.0006, 0.4481, 0.743], ["O", 0.6297, 0.1318, 0.416], ["P", 0.0455, 0.9802, 0.4983], ["O", 0.3913, 0.9766, 0.8163], ["Ga", 0.2052, 0.0355, 0.6328], ["O", 0.1852, 0.2999, 0.5403], ["Ga", 0.0658, 0.2667, 0.4986], ["P", 0.0446, 0.2579, 0.6575], ["P", 0.8662, 0.9571, 0.8369], ["O", 0.719, 0.004, 0.9533], ["O", 0.1486, 0.8942, 0.5112], ["O", 0.3915, 0.4744, 0.6822], ["O", 0.2033, 0.0498, 0.962], ["P", 0.0278, 0.1477, 0.7934], ["O", 0.5467, 0.7522, 0.4808], ["O", 0.5444, 0.228, 0.9581], ["Ga", 0.5158, 0.552, 0.8398], ["O", 0.2967, 0.7464, 0.7691], ["Ga", 0.128, 0.4095, 0.5794], ["O", 0.5311, 0.3522, 0.7705], ["O", 0.9556, 0.8766, 0.8608], ["O", 0.7646, 0.0076, 0.8644], ["O", 0.4198, 0.3504, 0.9097], ["Ga", 0.3063, 0.4803, 0.8988], ["O", 0.5196, 0.8587, 0.6184], ["O", 0.3579, 0.6307, 0.5002], ["O", 0.6529, 0.3384, 0.9019], ["O", 0.7578, 0.6854, 0.4537], ["O", 0.2802, 0.3726, 0.7564], ["O", 0.6423, 0.3357, 0.5615], ["O", 0.1688, 0.2437, 0.4553], ["Ga", 0.4219, 0.3622, 0.7269], ["O", 0.7292, 0.536, 0.9617], ["O", 0.5039, 0.404, 0.6205], ["O", 0.3665, 0.8801, 0.9852], ["O", 0.0966, 0.0993, 0.8955], ["P", 0.5192, 0.0692, 0.5033], ["O", 0.8491, 0.7122, 0.5317], ["O", 0.0725, 0.1199, 0.6515], ["O", 0.1394, 0.6334, 0.4256], ["O", 0.9374, 0.0768, 0.8242], ["Ga", 0.1803, 0.8696, 0.567], ["Ga", 0.6578, 0.6467, 0.9326], ["O", 0.3021, 0.6725, 0.8994], ["O", 0.592, 0.6956, 0.5531], ["Ga", 0.7358, 0.3172, 0.509], ["Ga", 0.607, 0.8584, 0.5694], ["O", 0.4303, 0.245, 0.5748], ["P", 0.6616, 0.3635, 0.7861], ["O", 0.3515, 0.7599, 0.4388], ["O", 0.3868, 0.1214, 0.5045], ["Ga", 0.3533, 0.6724, 0.7202], ["O", 0.8689, 0.8764, 0.4217], ["O", 0.1227, 0.875, 0.9204], ["O", 0.0146, 0.7447, 0.7678], ["P", 0.6141, 0.7206, 0.7409], ["Ga", 0.7613, 0.3424, 0.8606], ["O", 0.2043, 0.5919, 0.7215], ["P", 0.5317, 0.2707, 0.9132], ["O", 0.2683, 0.4336, 0.6167]]}, "definitions": "The barrier for holes is the channel's valence edge less the insulator's, and that for electrons is the insulator's conduction edge less the channel's. By our own rule, the glass's valence edge passes over one filled level for every 20 anions, which in oxides usually puts it 0.2 to 0.7 eV under the highest, and with nitrogen can put it further. Its conduction edge passes over up to as many empty levels that are spread over fewer than ten atoms.", "notes_on_the_results": {"why_null": "Most of this design's stacks have no gap, so charge can cross their interfaces and pin the line-up. The mean barriers are left null, as are those of each stack with no gap."}, "run_times": ["r²SCAN and HSE06 on the channel's crystal in our DFT code (8 atoms): 26 s on 16 vCPUs (Intel Xeon).", "melt, quench and vibrations of the glass with PET-MAD, 6 runs (112 atoms): 981 to 3,037 s each on 4 vCPUs (AMD EPYC, Intel Xeon).", "r²SCAN relaxation of the glass in our DFT code, 6 runs (112 atoms): 212 to 988 s each on 16 vCPUs (AMD EPYC, Intel Xeon).", "levels of the glass in our DFT code, once with HSE06 and twice with dielectric-dependent PBE0, 6 runs (112 atoms): 324 to 990 s each on 16 vCPUs (AMD EPYC, Intel Xeon).", "melt and quench of the insulator on the channel with PET-MAD, 10 runs (233 atoms): 658 to 1,664 s each on 16 vCPUs (AMD EPYC, Intel Xeon).", "r²SCAN relaxation of the stack in our DFT code, 10 runs (233 atoms): 128 to 502 s each on 16 vCPUs (AMD EPYC, Intel Xeon)."]}